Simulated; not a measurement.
{"formula": "Y3ScSn2C", "space_group": "Immm", "property": "plasma frequency and Fermi velocity", "method": {"name": "r²SCAN", "program": "The DFT code and BoltzTraP2 26.3.1", "known_error": "In our tests on 28 metals, its plasma frequencies missed the measured ones by 13% in the median and were mostly too high, most of all in the magnets Fe and FeSn, at 1.7 and 2.6 times the measured."}, "notes": ["BoltzTraP2 interpolated the bands from 11647 irreducible k-points. The sums over the Fermi surface are at 300 K, without spin–orbit coupling. The plasma frequency is Drude's, unscreened. All electrons are taken to have one mean free path λ, which isn't calculated. Correlations that make electrons heavier are left out."], "caution": "Some of these results are doubtful; see the notes after them.", "structure": {"cell": {"a": 4.559, "b": 4.758, "c": 15.879}, "sites": [["Y", "2a", 0, 0, 0], ["Y", "4j", 0.5, 0, 0.3408], ["Sc", "2c", 0.5, 0.5, 0], ["Sn", "4j", 0.5, 0, 0.1393], ["C", "2d", 0.5, 0, 0.5]], "relaxed_in": "r²SCAN", "starting_structure": "a calculated one from the Alexandria database"}, "values": {"plasma_frequency_eV": 0.97, "rms_fermi_velocity_1e5_m_per_s": 4.04, "resistivity_times_mean_free_path_1e-16_ohm_m2": 231, "lowest_plasma_frequency_eV": 0.78, "highest_plasma_frequency_eV": 1.14, "resistivity_times_mean_free_path_along_best_axis_1e-16_ohm_m2": 188, "resistivity_times_mean_free_path_along_worst_axis_1e-16_ohm_m2": 302}, "ground_state": {"method": "r²SCAN", "program": "dft", "energy_above_hull_meV_per_atom": 12, "magnetic_order": "none"}, "notes_on_the_results": {"notes": ["The plasma frequency is 1.14 eV along c, 0.94 along a and 0.78 along b, with a root mean square of 0.97. On their own k-mesh, these sums have 0.054 states per eV and atom at the Fermi level.", "The resistivity times λ is 188 × 10⁻¹⁶ Ω m² along c, 230 along a and 302 along b, with a harmonic mean of 231.", "In this method it has few carriers, whose number rests on a slight overlap of the bands, so these figures are only rough.", "The remaining notes are on the crystal's structure and ground state.", "The ground state's bands, in r²SCAN, touch or overlap only slightly, and that functional can close a real gap."]}, "run_times": {"this_property": ["r²SCAN single point with band energies (7 atoms, 243 k-points, bands at 73 k-points): 17 s on 4 vCPUs (AMD EPYC).", "r²SCAN single point with band energies, 15 runs (7 atoms, 243 k-points): from 8 s (bands at 197 k-points) to 34 s (bands at 2,329 k-points) on 16 vCPUs (AMD EPYC), summing to 5.0 min.", "BoltzTraP2, band interpolation and Boltzmann transport, 4 runs (7 atoms, 6 bands): from 3 s (73 irreducible k-points) to 11 s (1,384 irreducible k-points) on 4 vCPUs (AMD EPYC), summing to 21 s.", "BoltzTraP2, band interpolation and Boltzmann transport, 2 runs (7 atoms, 6 bands): 58 s (4,232 irreducible k-points) and 8.1 min (11,647 irreducible k-points) on 32 vCPUs (Intel Xeon).", "Together these used 6.2 vCPU-hours."]}}